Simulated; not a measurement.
{"formula": "Ca4Bi2O", "space_group": "P2_1/m", "property": "spin–orbit splittings at the band edges", "method": {"name": "r²SCAN with spin–orbit coupling", "program": "dft", "known_error": "In our tests on 11 semiconductors with no atom heavier than tellurium, r²SCAN's split-off energies were typically 5% under the measured ones (in Carrier and Wei, arXiv:cond-mat/0403409), while its gaps are usually too narrow, and its spin splittings have had only one test against measurement (Sakano et al., arXiv:1205.3005)."}, "notes": ["The bands, and so the gap, were made self-consistent with spin–orbit coupling, with no atom moved.", "The crystal has an inversion, which with time reversal keeps every level twofold, so no band's spins are split.", "The remaining notes are on the crystal's structure and ground state.", "The ground state's two gaps alone don't show whether spin–orbit coupling has inverted the bands.", "Without spin–orbit coupling, the gap in r²SCAN+rVV10 of a compound of Pb, Bi or Po can be far wider than the real one, as it is in PbTe and Bi₂Te₃.", "With spin–orbit coupling a gap in r²SCAN+rVV10 is usually too narrow, unless the bands are inverted, so it needn't be nearer the real one than the gap without."], "caution": "Some of these results are doubtful; see the notes after them.", "values": {"r²SCAN_gap_without_the_coupling_eV": 0.56, "r²SCAN_gap_with_the_coupling_eV": 0.18, "valence_top_at": "Γ", "conduction_bottom_at": "Γ", "valence_spin_splitting_meV": 0, "valence_spin_splitting_coefficient_α_eV_Å": 0, "conduction_spin_splitting_meV": 0, "conduction_spin_splitting_coefficient_α_eV_Å": 0}, "structure": {"cell": {"a": 6.588, "b": 6.947, "c": 9.338, "beta": 110.27}, "sites": [["Ca", "2e", 0.1778, 0.25, 0.0405], ["Ca", "2e", 0.7329, 0.25, 0.6579], ["Ca", "4f", 0.2408, 0.0109, 0.73], ["Bi", "2e", 0.2287, 0.25, 0.4146], ["Bi", "2e", 0.6628, 0.25, 0.9703], ["O", "2e", 0.0762, 0.25, 0.7874]], "relaxed_in": "r²SCAN+rVV10", "starting_structure": "a calculated one from the Alexandria database"}, "ground_state": {"method": "r²SCAN+rVV10", "program": "dft", "energy_above_hull_meV_per_atom": 96, "magnetic_order": "none"}, "notes_on_the_results": {"notes": ["In so narrow a gap the coupling may have inverted the bands, which this calculation doesn't check.", "Without the coupling, the valence edge at Γ has three levels within 580 meV. With it, the second pair of levels there lies 339 meV lower than the first, and the third 944 meV lower. The closest fit to one threefold level has a split-off energy of 627 meV. That doesn't count as a value, since levels so far apart may be unrelated, and fit by chance.", "Without the coupling, the conduction edge isn't a threefold level that lies clear of the other bands, so it gets no split-off energy.", "The remaining notes are on the crystal's structure and ground state.", "The crystal lies 96 meV per atom above another structure of this formula, one from the Materials Project in space group I4/mmm."]}, "run_times": {"this_property": ["r²SCAN single point, 2 runs (14 atoms): 16 s (24 k-points) and 34 s (96 k-points) on 4 vCPUs (AMD EPYC).", "r²SCAN single point with band energies (14 atoms, 60 k-points, bands at 120 k-points): 22 s on 16 vCPUs (AMD EPYC).", "r²SCAN single point with band energies (14 atoms, 60 k-points, bands at 5 k-points): 24 s on 4 vCPUs (AMD EPYC).", "r²SCAN+SOC single point with band energies (14 atoms, 36 k-points, with a search for the band edges over many further k-points): 26 s on 16 vCPUs (AMD EPYC).", "Together these used 18 vCPU-minutes."]}}